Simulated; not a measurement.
{"material": "amorphous Ho₀.₉Ta₀.₁O₁.₆ on 4H-SiC", "family": "amorphous insulators on GaN and silicon carbide", "design": {"channel": "4H-SiC", "host": "Ho", "guest": "Ta", "share": 0.1, "nitrogen": 0}, "what": "band alignment of amorphous Ho₀.₉Ta₀.₁O₁.₆ on 4H-SiC(0001)", "method": "The line-up is the mean of 3 stacks in r²SCAN, and the insulator's edges are the median of 4 vibrating cells in dielectric-dependent PBE0. All were quenched with the learned potential PET-MAD. The channel's edges are HSE06's, with spin–orbit coupling. The code is our DFT code, but for the channel's lattice and spin–orbit shift and the permittivity, which are VASP's. The interfaces are abrupt, with no interlayer. A stack has a gap if r²SCAN gives it over 0.3 eV at its one k-point. The others are averaged in, and the barriers are unsound if they are the majority. VASP is version 6.6.1, in our patched build r9 for the channel, and its unpatched build for the permittivity. Stacks and cells of the glass are tested by their structures, with limits of our own, and those that fail are left out of the means. A stack fails if no chain of bonds leads through its insulator, if it holds a molecule of N₂, or if it partly crystallised. A cell of the glass fails for either of the last two reasons, and also counts as partly crystallised if neighbouring cations' bond-order vectors q₆ overlap by over 0.5 on average. One with a bond between two anions is also run in r²SCAN on 2×2×2 k-points, and fails unless it has a gap of at least 0.5 eV there. Any that fail several tests are counted under only one. The method's own check against measurements was made without these tests. In 1 of the 4 cells of the glass that count, the relaxation stopped with a force of over 0.1 eV/Å left. The largest is 0.31 eV/Å. The optical permittivity is from r²SCAN in VASP.", "check_against_measurements": {"summary": "Barriers for holes were compared with 18 photoemission values from three groups, mostly of simple oxides on GaN. A change of insulator within one group's values was 0.63 eV off, against 1.03 eV for predicting no change, but among the metal oxides alone it was hardly better than predicting no change. Barriers for electrons failed the same check (1.6 eV off, no better than no change), and oxynitrides, the interface's own dipole and the other properties are unchecked.", "properties": {"barrier for holes": {"bar": "missed, with an error in a change of 0.63 eV, where 0.5 was allowed and predicting no change gives 1.03", "least_change_taken_as_resolved": "0.65 eV"}}, "failed": {"barrier for electrons": "an error in a change of 1.63 eV, against a bar of 0.50 and 1.60 for predicting no change"}}, "known_limit": "Against 12 measured cases on GaN and SiC, ten of this method's conduction edges were within about 0.8 eV, as often high as low. MgO's was about 3 eV too low, and that of an oxide of Al and Ti 1.5 eV too high. So a change in the barrier for electrons between insulators was no better than predicting none. Where our DFT code holds a lanthanide's 4f shell in the core, it uses pslibrary's PAW files with an added f projector. That projector was set by agreement with VASP, so a repeat in VASP isn't wholly independent.", "caveats": ["The learned potential treated Ho as Y. DFT has Ho with its 4f shell in the core, so the edges leave out any 4f levels.", "By our own rule, a cell is partly crystallised if its cations' strongest Bragg peak is over half a perfect crystal's. Glassy ones have 0.15 to 0.4 of it, and some lie between.", "The hybrid's gaps of these glasses can miss those of real films by about 2 eV either way. Silica's is 9.9 eV against a measured 8.9 (Afanas'ev and Stesmans, 2000), and MgO's barriers on GaN are 2.3 eV for holes and 0.1 for electrons, against a measured 1.2 and 2.8 (Supardan and colleagues, 2019)."], "percent_of_stacks_with_a_gap": null, "channel_gap_ev": 3.137, "values": {"electron_barrier_ev": null, "hole_barrier_ev": null, "insulator_gap_ev": 5.757, "density_g_cm3": 8.308, "optical_permittivity": 3.771}, "standard_errors_of_sampling": {"electron_barrier_ev": null, "hole_barrier_ev": null, "insulator_gap_ev": 0.104, "density_g_cm3": 0.118, "optical_permittivity": 0.023}, "tests_of_the_structures": {"stacks": {"calculated": 10, "passed": 3, "partly_crystallised": 7}, "cells_of_the_glass": {"calculated": 6, "passed": 4, "partly_crystallised": 2}}, "definitions": "The barrier for holes is the channel's valence edge less the insulator's, and that for electrons is the insulator's conduction edge less the channel's. By our own rule, the glass's valence edge passes over one filled level for every 20 anions, which in oxides usually puts it 0.2 to 0.7 eV under the highest, and with nitrogen can put it further. Its conduction edge passes over up to as many empty levels that are spread over fewer than ten atoms.", "notes_on_the_results": {"why_null": "Values of percent_of_stacks_with_a_gap, electron_barrier_ev and hole_barrier_ev that aren't known to be sound are left out."}, "run_times": ["r²SCAN and HSE06 on the channel's crystal in our DFT code (8 atoms): 8 s on 16 vCPUs (Intel Xeon).", "melt, quench and vibrations of the glass with PET-MAD, 6 runs (99 atoms): 1,406 to 3,308 s each on 4 vCPUs (AMD EPYC).", "r²SCAN relaxation of the glass in our DFT code, 6 runs (99 atoms): 141 to 922 s each on 16 vCPUs (Intel Xeon).", "levels of the glass in our DFT code, once with HSE06 and twice with dielectric-dependent PBE0, 6 runs (99 atoms): 280 to 731 s each on 16 vCPUs (Intel Xeon).", "melt and quench of the insulator on the channel with PET-MAD, 10 runs (268 atoms): 1,017 to 1,616 s each on 16 vCPUs (AMD EPYC).", "r²SCAN relaxation of the stack in our DFT code, 10 runs (364 atoms): 247 to 545 s each on 16 vCPUs (Intel Xeon)."]}